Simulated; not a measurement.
{"formula": "LaIr2Ge2", "space_group": "P4/nmm", "property": "shifts of the vibrations at Γ with pressure", "method": {"name": "harmonic modes at Γ, from force constants by perturbation theory in r²SCAN, in cells with 2% less and more volume, with the shape and atoms relaxed", "program": "The DFT code, with our own scripts for the modes and their slopes", "known_error": "In our only test on a metal, Sb, the slope was nearly twice the measured one, while in 14 insulators without moments, half of 62 measured slopes, all under 10 cm⁻¹ per GPa, were met within 0.4."}, "notes": ["A Grüneisen parameter is −d ln ν/d ln V, and a slope is that times the frequency over the bulk modulus, both at zero pressure and 0 K.", "In our tests, two codes' Grüneisen parameters differed by up to 0.15 for lines above 170 cm⁻¹, and mostly by up to 0.4 for those from 90 to 150, and none under 90 was compared. For a line near 90 cm⁻¹ that pressure softens fast, they were −5.9 and −4.4.", "In our tests on 20 non-magnetic metals in r²SCAN, 1.5 times the k-points along each axis changed the highest line's Grüneisen parameter by 3% or less in 18, and by 10 and 14% in the other two.", "The k-points can move a metal's low modes far: in our tests a denser mesh raised one by half in one metal, and made a large imaginary one real in another.", "The values leave out spin–orbit coupling."], "caution": "Some of these results are doubtful; see the notes after them.", "structure": {"origin_choice": 2, "cell": {"a": 4.293, "c": 10.15}, "sites": [["La", "2c", 0.25, 0.25, 0.2562], ["Ir", "2a", 0.75, 0.25, 0], ["Ir", "2c", 0.25, 0.25, 0.6266], ["Ge", "2b", 0.75, 0.25, 0.5], ["Ge", "2c", 0.25, 0.25, 0.8706]], "relaxed_in": "r²SCAN", "starting_structure": "a calculated one from the Materials Project"}, "values": {"highest_mode_slope_cm-1_per_GPa": 3.4, "highest_mode_gruneisen_parameter": 2.09, "least_gruneisen_parameter_of_modes_from_50_cm-1": 0.3, "modes": [{"frequency_cm-1": 61, "symmetry": "Eu", "allowed_in": "infrared", "gruneisen_parameter": 1.4, "slope_cm-1_per_GPa": 0.5, "kinetic_energy_and_motion": "Ir 81%, Ge 19%"}, {"frequency_cm-1": 83, "symmetry": "Eg", "allowed_in": "Raman", "gruneisen_parameter": 0.3, "slope_cm-1_per_GPa": 0.2, "kinetic_energy_and_motion": "Ir 80%, Ge 18%"}, {"frequency_cm-1": 87, "symmetry": "Eg", "allowed_in": "Raman", "gruneisen_parameter": 2.4, "slope_cm-1_per_GPa": 1.3, "kinetic_energy_and_motion": "La 80%"}, {"frequency_cm-1": 103, "symmetry": "Eu", "allowed_in": "infrared", "gruneisen_parameter": 2.7, "slope_cm-1_per_GPa": 1.7, "kinetic_energy_and_motion": "La 76%, Ir 23%"}, {"frequency_cm-1": 112, "symmetry": "A2u", "allowed_in": "infrared", "gruneisen_parameter": 2.4, "slope_cm-1_per_GPa": 1.7, "kinetic_energy_and_motion": "La 65%, Ir 27%"}, {"frequency_cm-1": 115, "symmetry": "Eg", "allowed_in": "Raman", "gruneisen_parameter": 1.7, "slope_cm-1_per_GPa": 1.2, "kinetic_energy_and_motion": "Ir 69%, Ge 16%, La 16%"}, {"frequency_cm-1": 117, "symmetry": "A1g", "allowed_in": "Raman", "gruneisen_parameter": 2.2, "slope_cm-1_per_GPa": 1.6, "kinetic_energy_and_motion": "La 99%"}, {"frequency_cm-1": 119, "symmetry": "B1g", "allowed_in": "Raman", "gruneisen_parameter": 2.1, "slope_cm-1_per_GPa": 1.5, "kinetic_energy_and_motion": "Ir 100%"}, {"frequency_cm-1": 125, "symmetry": "A2u", "allowed_in": "infrared", "gruneisen_parameter": 2.1, "slope_cm-1_per_GPa": 1.6, "kinetic_energy_and_motion": "Ir 82%"}, {"frequency_cm-1": 134, "symmetry": "A1g", "allowed_in": "Raman", "gruneisen_parameter": 1.8, "slope_cm-1_per_GPa": 1.5, "kinetic_energy_and_motion": "Ir 94%"}, {"frequency_cm-1": 181, "symmetry": "B1g", "allowed_in": "Raman", "gruneisen_parameter": 1.71, "slope_cm-1_per_GPa": 1.9, "kinetic_energy_and_motion": "Ge 100%"}, {"frequency_cm-1": 192, "symmetry": "A2u", "allowed_in": "infrared", "gruneisen_parameter": 1.84, "slope_cm-1_per_GPa": 2.2, "kinetic_energy_and_motion": "Ge 82%; stretches Ir–Ge"}, {"frequency_cm-1": 195, "symmetry": "Eu", "allowed_in": "infrared", "gruneisen_parameter": 2.12, "slope_cm-1_per_GPa": 2.5, "kinetic_energy_and_motion": "Ge 76%, Ir 23%; stretches Ir–Ge"}, {"frequency_cm-1": 210, "symmetry": "Eu", "allowed_in": "infrared", "gruneisen_parameter": 1.89, "slope_cm-1_per_GPa": 2.5, "kinetic_energy_and_motion": "Ge 82%, Ir 15%; stretches Ir–Ge"}, {"frequency_cm-1": 220, "symmetry": "Eg", "allowed_in": "Raman", "gruneisen_parameter": 2.01, "slope_cm-1_per_GPa": 2.7, "kinetic_energy_and_motion": "Ge 73%, Ir 25%; stretches Ir–Ge"}, {"frequency_cm-1": 231, "symmetry": "Eg", "allowed_in": "Raman", "gruneisen_parameter": 1.99, "slope_cm-1_per_GPa": 2.9, "kinetic_energy_and_motion": "Ge 82%, Ir 17%; stretches Ir–Ge"}, {"frequency_cm-1": 235, "symmetry": "A2u", "allowed_in": "infrared", "gruneisen_parameter": 2.53, "slope_cm-1_per_GPa": 3.7, "kinetic_energy_and_motion": "Ge 80%, Ir 20%; stretches Ir–Ge"}, {"frequency_cm-1": 264, "symmetry": "A1g", "allowed_in": "Raman", "gruneisen_parameter": 2.09, "slope_cm-1_per_GPa": 3.4, "kinetic_energy_and_motion": "Ge 93%; stretches Ir–Ge"}], "bulk_modulus_GPa": 162, "percent_change_of_axes_for_1_percent_of_volume": {"a": 0.34, "c": 0.31}}, "ground_state": {"method": "r²SCAN", "program": "dft", "energy_above_hull_meV_per_atom": 0, "magnetic_order": "none"}, "notes_on_the_results": {"notes": ["If it's really a metal, free electrons largely hide the infrared lines.", "A separate calculation of its harmonic spectrum, by frozen waves, found no imaginary mode at its own wavevectors."]}, "run_times": {"this_property": ["r²SCAN relaxation in a fixed cell, 5 runs (10 atoms, 486 k-points): from 9 s (1 step) to 16 s (4 steps) on 16 vCPUs, summing to 60 s.", "r²SCAN DFPT Γ-point phonons with their ground state, 3 runs (10 atoms, 486 k-points): 6.7 to 12 min each on 16 vCPUs, summing to 27 min.", "Together these used 7.4 vCPU-hours."]}}